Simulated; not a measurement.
{"formula": "In4GeS4", "space_group": "Pa-3", "property": "dielectric response", "method": {"name": "r²SCAN perturbation theory, at 0 K", "program": "dft", "known_error": "In our tests against measurements, in r²SCAN, electronic permittivities of main-group and closed-shell compounds were typically 4% too high (65 crystals), and static ones under 20 were 4% off (85, mostly measured at room temperature)."}, "notes": ["The indices and the reflectance, at normal incidence, hold well below the gap and above the vibrations, and the polarisability is by Clausius and Mossotti's relation.", "Tensors have x along a and y in the plane of a and b, and a Born tensor is that of the atom at its site's listed position, with a row for each direction of the field. An element's sites are numbered in the structure's order.", "The listed frequencies are harmonic, at Γ and transverse, with each degenerate set given once. Stability away from Γ wasn't calculated.", "The remaining notes are on the crystal's structure and ground state.", "The gap in r²SCAN is typically 20 to 30% too narrow, by our tests."], "structure": {"cell": {"a": 12.304}, "sites": [["In", "8c", 0.2237, 0.2237, 0.2237], ["In", "24d", 0.0355, 0.5603, 0.7256], ["Ge", "8c", 0.1009, 0.1009, 0.1009], ["S", "8c", 0.4234, 0.4234, 0.4234], ["S", "24d", 0.0771, 0.7464, 0.1691]], "relaxed_in": "r²SCAN", "starting_structure": "a measured one from the Crystallography Open Database"}, "values": {"static_permittivity": 11.6, "electronic_permittivity": 7.39, "ionic_permittivity": 4.26, "refractive_index": 2.72, "principal_refractive_indices": [2.719, 2.719, 2.719], "birefringence": 0.0, "reflectance_below_the_gap": 0.214, "electronic_polarisability_Å3_per_formula_unit": 37.8, "static_permittivity_tensor": [[11.6, 0, 0], [0, 11.6, 0], [0, 0, 11.6]], "electronic_permittivity_tensor": [[7.39, 0, 0], [0, 7.39, 0], [0, 0, 7.39]], "born_charges_e": [{"site": "In1", "mean": 2.76, "tensor": [[2.76, -0.27, 0.59], [0.59, 2.76, -0.27], [-0.27, 0.59, 2.76]]}, {"site": "In2", "mean": 2.56, "tensor": [[2.68, 0.21, 0.2], [-0.3, 2.53, 0.78], [0.07, 0.07, 2.48]]}, {"site": "Ge", "mean": -0.44, "tensor": [[-0.44, -0.03, -0.1], [-0.1, -0.44, -0.03], [-0.03, -0.1, -0.44]]}, {"site": "S1", "mean": -2.26, "tensor": [[-2.26, 0.63, 0.61], [0.61, -2.26, 0.63], [0.63, 0.61, -2.26]]}, {"site": "S2", "mean": -2.59, "tensor": [[-2.56, 0.63, -0.42], [0.74, -2.33, 0.26], [-0.38, -0.05, -2.87]]}], "infrared_active_frequencies_cm-1": [50, 53, 61, 68, 71, 73, 87, 96, 100, 105, 138, 190, 204, 210, 228, 234, 243, 246, 259, 267, 271, 278, 282, 296, 319, 327], "permittivity_that_each_adds": [0.0, 0.07, 0.01, 0.0, 0.03, 0.12, 0.04, 0.2, 0.04, 0.0, 0.02, 0.27, 0.2, 0.07, 0.61, 0.03, 0.37, 0.24, 0.94, 0.46, 0.29, 0.14, 0.0, 0.0, 0.09, 0.01], "other_optical_frequencies_cm-1": [44, 47, 47, 51, 54, 58, 58, 58, 60, 62, 63, 65, 72, 73, 77, 79, 80, 89, 91, 100, 101, 102, 104, 105, 114, 133, 136, 141, 196, 199, 205, 209, 210, 210, 214, 226, 229, 233, 236, 237, 238, 239, 248, 256, 257, 259, 263, 264, 273, 274, 276, 277, 280, 282, 290, 293, 297, 301, 308, 313, 315, 316, 327], "highest_polar_longitudinal_frequency_cm-1": 330}, "ground_state": {"method": "r²SCAN", "program": "dft", "energy_above_hull_meV_per_atom": 0, "magnetic_order": "none"}, "notes_on_the_results": {"notes": ["Of the 4.26 that the ions add to the mean permittivity, 0.94 comes from the vibration at 259 cm⁻¹ (kinetic energy 85% S and 15% In), 0.61 from that at 228 cm⁻¹ (43% S, 31% In and 25% Ge) and 0.46 from that at 267 cm⁻¹ (85% S and 14% In). The lowest vibration that adds 0.1 or more is at 73 cm⁻¹ (76% In, 12% S and 12% Ge), and adds 0.12. The polar vibrations' mean frequency, weighted by what each adds and taken over inverse squares, is 184 cm⁻¹. That leaves out those under 71 cm⁻¹, which together add only 0.08.", "The lowest optical vibration's kinetic energy is 73% In, 14% S and 13% Ge, and the highest one's 86% S and 14% In.", "The structure's symmetry forbids piezoelectricity."]}, "run_times": {"this_property": ["r²SCAN DFPT Γ-point phonons, permittivity and Born charges with their ground state (72 atoms, 3×3×3 k-mesh, further k-points of its own for the field's response): 27 s on one H100 GPU."]}}